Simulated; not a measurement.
{"property": "binding energies and charge levels of a defect pair", "host": "β-Ga₂O₃", "formula": "Ga2O3", "space_group": "C2/m", "defect": "Fe on a site of Ga next to Sn on a site of Ga", "symbol": "Fe_Ga–Sn_Ga", "method": "The defects' values and the gaps are calculated by DFT, and not measured. The main ones are the hybrid HSE06's, with PBE0's and r²SCAN's beside them where those were obtained. The program is the DFT code, a plane-wave PAW code, at 420 eV, with one mean-value k-point in each supercell. In every functional the cell is held at r²SCAN's lattice, and the host's sites and the distances between them are r²SCAN's. At each charge r²SCAN relaxed many starts in the small cell (sites, bonds made or broken, spins and random moves), and the best of those in the main cell. HSE06 then relaxed the best few at the charges that might be stable, with further starts where a carrier might settle on one atom. PBE0, whose gap is wider, relaxed HSE06's lowest states again. Charged cells have Kumagai and Oba's correction (Phys. Rev. B 89, 195205), by our own code, with the static permittivity. Band edges are the perfect crystal's in the same functional, a hybrid's from a coarse mesh plus r²SCAN's change to a fine one, and they aren't shifted to the measured gap. As a check of the size, r²SCAN's lowest structures were relaxed again in the large cell. There is no spin–orbit coupling, dispersion term or vibrational energy. Each run's spin is collinear and fixed. Open shells with no net spin were tried only on dangling bonds in a covalent crystal, or where some moments had turned over by themselves. Holes on separate anions were mostly tried only with parallel spins, so their net spin is undecided.", "known_error": "Against 60 measured levels of pairs, most of them in Si and none a deep one in an oxide, this method's HSE06 missed by 0.09 eV on average and by at most 0.42, so close levels or spins may be in the wrong order, and 14 of the 60 came out metastable or at or beyond a band's edge. Against 18 measured binding energies HSE06 missed by 0.21 eV on average and by at most 0.74, nearly always binding too strongly. Other functionals' values weren't checked against measurements. Levels in wide-gap oxides and nitrides are probably less sure, since they move with the share of exact exchange. The large cell moved about 95% of r²SCAN's levels and bindings by 0.09 eV or less, though it tends to move a layered host's further. Searching 61 defects again, with three times the random moves, found a lower state in HSE06 for 5 of them, by 0.2 to 0.5 eV, and at 7 of 183 stable charges.", "definitions": "The two parts are nearest neighbours of their kinds of site, and an interstitial lies beside its partner or on an atom beside it. A binding energy is the separate parts' energy less the pair's, so it's positive where they attract. At a fixed charge the parts share it in the cheapest way that their counted states allow, which may leave a hole (h⁺) or an electron (e⁻) to the crystal. At a given Fermi level each has its own stable charge, and electrons come and go at that level. A neutral defect is the lowest of its neutral state and its charged ones with their carriers given to the crystal, at the band's edge or self-trapped. Each charge has the lowest sites, shape and spin that were found for it, so a level may join states on unlike sites. Levels are thermodynamic. Stable charges, structures and unlabelled values are HSE06's. A level at or just beyond an edge is of a localised state, and may lie inside the real gap, above all where HSE06's is too narrow. Another functional's values are for the same charges, from its own valence band, and may lie outside its own gap. They're left out where no such state was obtained in it, or its lowest isn't counted. A state isn't counted if a carrier has over 30% of its weight spread on the far half of the atoms, so shallow, hydrogen-like levels are missing, and such a donor or acceptor shows as charged across the gap. Nor is one in which the host breaks down at an extreme charge, by joining its anions with more holes than the parts bring or by further atoms leaving their sites, though most that have a milder charge's shape do count, as do most pairs with v_O at +2. Such states weren't searched in full. A state's energy is its cell's less the perfect cell's, with its electrons exchanged at the valence band's top and no reservoir for its atoms. Its nearest atoms are in Å from its middle. An atom's moment is the spin in its share of the cell, which can be a neighbour's dangling bond's. A small v is a vacancy.", "notes_with_values_in_HSE06_unless_they_name_another_method": ["Some of these results are doubtful; see the notes after them."], "band_gap_eV": {"HSE06": 4.18, "PBE0": 4.9, "r2SCAN": 3.03}, "binding_energies": {"at_fixed_charge": [{"reaction": "Fe_Ga(0) + Sn_Ga(+1) → Fe_Ga–Sn_Ga(+1)", "binding_eV": {"HSE06": 0.03, "PBE0": 0.03, "r2SCAN": 0.04, "r2SCAN_in_the_large_cell": 0.05}}, {"reaction": "Fe_Ga(-1) + Sn_Ga(+1) → Fe_Ga–Sn_Ga(0)", "binding_eV": {"HSE06": 0.46, "PBE0": 0.46, "r2SCAN": 0.44, "r2SCAN_in_the_large_cell": 0.42}}], "by_fermi_level_in_HSE06": [{"fermi_level": "the host's own trapped hole's", "reaction": "Fe_Ga(+1) + Sn_Ga(+1) + e⁻ → Fe_Ga–Sn_Ga(+1)", "binding_eV": {"HSE06": -0.38}}, {"fermi_level": "mid-gap", "reaction": "Fe_Ga(0) + Sn_Ga(+1) → Fe_Ga–Sn_Ga(+1)", "binding_eV": {"HSE06": 0.03}}, {"fermi_level": "the conduction band's bottom", "reaction": "Fe_Ga(-1) + Sn_Ga(+1) → Fe_Ga–Sn_Ga(0)", "binding_eV": {"HSE06": 0.46}}], "between_neutral_defects_in_HSE06": {"binding_eV": {"HSE06": 0.85}, "with_their_carriers_in_the_crystal": ["Sn_Ga(+1)"]}}, "stable_charges_in_HSE06": [1, 0], "charge_transition_levels": [{"transition": "(+1/0)", "above_valence_band_eV": {"HSE06": 3.36, "PBE0": 3.74, "r2SCAN": 2.79, "r2SCAN_in_the_large_cell": 2.8}, "below_conduction_band_in_HSE06_eV": 0.82}], "parts_alone": {"Fe_Ga": {"stable_charges_in_HSE06": [1, 0, -1], "charge_transition_levels": [{"transition": "(+1/0)", "above_valence_band_eV": {"HSE06": 0.64, "PBE0": 1.02, "r2SCAN": 0.58, "r2SCAN_in_the_large_cell": 0.58}, "below_conduction_band_in_HSE06_eV": 3.54}, {"transition": "(0/-1)", "above_valence_band_eV": {"HSE06": 3.79, "PBE0": 4.17, "r2SCAN": 3.19, "r2SCAN_in_the_large_cell": 3.18}, "below_conduction_band_in_HSE06_eV": 0.39}]}, "Sn_Ga": {"stable_charges_in_HSE06": [1], "charge_transition_levels": []}}, "states": [{"method": "HSE06", "charge": 1, "stable_for_fermi_levels_eV": [0.0, 3.36], "net_spin_μB": 5, "structure": "One Fe lies on a 6-fold site of Ga, with 6 O at 1.93 to 2.18 Å. One Sn lies on a 6-fold site of Ga, with 6 O at 2.01 to 2.10 Å. Those two atoms are 3.19 Å apart. Its largest moments, in μB, are 4.29 on Fe, 0.15 on O, 0.14 on O and 0.13 on O.", "energy_eV": {"HSE06": -2941.729}, "of_which_Kumagai_Oba_correction_eV": 0.255, "nearest_atoms": ["Fe -0.89 -0.77 -1.07", "Sn 0.89 0.77 1.07", "O -0.50 -2.30 -2.19", "O -2.80 -0.74 -1.35", "O -0.52 0.80 -2.17", "O 2.87 0.77 1.44", "O 0.55 2.36 2.28", "O 0.54 -0.81 2.28", "O -1.06 0.80 0.42", "O 1.07 -0.76 -0.33", "O 1.05 2.31 -0.35", "O -0.99 -2.28 0.41"], "next_state_found": {"method": "HSE06", "higher_by_eV": {"HSE06": 0.23}, "net_spin_μB": 5, "structure": "One Fe lies on a 4-fold site of Ga, with 4 O at 1.84 to 1.93 Å. One Sn lies on a 6-fold site of Ga, with 6 O at 2.02 to 2.10 Å. Those two atoms are 3.49 Å apart. Its largest moments, in μB, are 4.21 on Fe, 0.20 on O, 0.19 on O, 0.19 on O and 0.12 on O."}}, {"method": "HSE06", "charge": 0, "stable_for_fermi_levels_eV": [3.36, 4.18], "net_spin_μB": 4, "structure": "One Fe lies on a 6-fold site of Ga, with 6 O at 1.98 to 2.26 Å. One Sn lies on a 6-fold site of Ga, with 6 O at 2.02 to 2.10 Å. Those two atoms are 3.17 Å apart. Its largest moments, in μB, are 3.68 on Fe.", "energy_eV": {"HSE06": -2938.367}, "of_which_Kumagai_Oba_correction_eV": 0, "nearest_atoms": ["Fe -0.88 -0.77 -1.07", "Sn 0.88 0.77 1.07", "O -2.84 -0.74 -1.36", "O 2.87 0.78 1.45", "O 0.52 -0.81 2.29", "O 0.57 2.36 2.29", "O -1.05 0.91 0.44", "O -0.41 -2.41 -2.21", "O 1.12 -0.78 -0.29", "O -0.43 0.90 -2.20", "O 1.08 2.34 -0.33", "O -0.98 -2.40 0.44"]}], "search": {"charges_tried": [-1, 0, 1, 2, 3, 4], "r2SCAN_relaxations_in_the_small_cell": 405, "r2SCAN_relaxations_in_the_main_cell": 39, "HSE06_relaxations": 14}, "host_crystal": {"lattice": "relaxed in r²SCAN", "primitive_cell_Å": ["0.0000 3.0389 0.0000", "-1.3883 0.0000 5.6397", "6.1273 -1.5195 0.0024"], "atoms_Å": ["Ga 0.7000 0.0000 1.6630", "Ga 4.0390 1.5195 3.9792", "Ga 3.9246 0.0000 1.0480", "Ga 0.8144 1.5195 4.5941", "O 1.1667 0.0000 3.4363", "O 3.5723 1.5195 2.2059", "O 2.0360 0.0000 0.3591", "O 2.7030 1.5195 5.2830", "O 5.0319 0.0000 4.2674", "O -0.2929 1.5195 1.3748"], "static_permittivity_in_r2SCAN_xx_yy_zz": [10.2, 10.4, 12.2], "supercells": {"small": {"atoms": 80, "nearest_image_Å": 9.5}, "main": {"atoms": 170, "nearest_image_Å": 12.6, "matrix": [[-2, -2, -1], [-4, 1, 0], [1, -1, -2]], "k_point": [0.23, -0.188, -0.083]}, "large": {"atoms": 340, "nearest_image_Å": 16.3}}}, "notes_on_the_results": {"notes_with_values_in_HSE06_unless_they_name_another_method": ["Fe_Ga(+1) has another spin within 0.1 eV, so its spin is undecided.", "In HSE06 the host traps a hole by itself, 0.24 eV from the band's edge, so a further one that a defect holds no more than 0.05 eV deeper isn't counted."]}, "run_times": ["search of many r²SCAN relaxations, four at a time, in the small cell, 9 runs (80 atoms): 839 to 3,372 s each on 16 vCPUs (AMD EPYC).", "r²SCAN relaxation, in the main cell, 40 runs: 52 to 530 s each on 8 vCPUs (AMD EPYC).", "HSE06 band edges, in the primitive cell (10 atoms): 16 s on 32 vCPUs (AMD EPYC).", "r²SCAN band edges, in the primitive cell, 2 runs (10 atoms): 4 to 44 s each on 32 vCPUs (AMD EPYC).", "HSE06 relaxation, in the main cell, 15 runs: 7 to 22 s each on one H100.", "r²SCAN relaxation, in the large cell: 58 s on 32 vCPUs (AMD EPYC).", "r²SCAN relaxation, in the large cell, 3 runs: 10 to 13 s each on one H100.", "PBE0 relaxation, in the main cell, 4 runs: 7 to 14 s each on one H100.", "PBE0 band edges, in the primitive cell (10 atoms): 13 s on 32 vCPUs (AMD EPYC)."]}